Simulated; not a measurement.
{"material": "amorphous SiO₂/largely crystalline HfO₂ with an oxide layer of 75% Sm and 25% Rb", "family": "dipole layers between amorphous silica and largely crystalline hafnia", "design": {"dopant": "Rb", "codopant": "Sm", "share": 75}, "added_cations_1e14_per_cm2": {"Rb": 1.81, "Sm": 5.44}, "method": "Learned potentials made this structure. NEP89 quenched the two films, and PET-MAD relaxed them, and then, with every mass set to 25 u, melted the middle of the stack at 5000 K, held it at 3200 K for 4.5 ps, cooled it to 1400 K in 9 ps and then to 100 K, and relaxed it. r²SCAN in our DFT code at 500 eV (PAW, Γ point, dipole correction) then relaxed it for up to 12 steps, towards 0.12 eV/Å. Atoms tagged 0 stayed where the potentials put them, and those tagged 2 moved as one body. The undoped stacks' and crystalline oxides' values were calculated beforehand in our DFT code, with the same PAW files. A threshold shift is the vacuum step of a blank, which is the same stack with a layer of HfO₂, less this stack's. The learned potential is poor for open 4f shells, so it melted Y in place of Sm, and only the DFT relaxation tells the two apart. There Sm is trivalent, with its 4f electrons held in the core, so their levels are left out of the gap.", "check_against_measurements": "This method missed its check: for six elements, differences between mean shifts were 0.32 V off, where 0.25 was allowed and predicting no change gives 0.44. That supports a large change's direction, and not its size. The other quantities are unchecked. No measured shift was compared for Rb. No measured shift was compared for Sm.", "limits": "There is no silicon channel, gate metal or fixed charge, and the layer was put at the interface by hand. The potentials have no explicit long-range electrostatics. PET-MAD's energies favour large dipoles more than r²SCAN's do, so it probably exaggerates differences between layers. The slab's free faces can set its gap. The melt's height is fixed by an assumed volume for each oxide, which the added thickness mostly repeats.", "note": "This is one small glass. Its step scatters from glass to glass by 0.6 to 1.2 V, depending on the layer, so only the mean of many is a prediction. A state's shares are as our DFT code divides it among the atoms, and another division would give other shares.", "caution": "Some of these results are doubtful; see the notes after them.", "zero_of_the_shifts": "The blank only adds HfO₂ to HfO₂, which should shift nothing, yet its vacuum step lies 0.26 ± 0.05 V from that of the stack with no layer, for an unknown cause. So the zero of these shifts is unsure by about that much, and those from the blank were mostly more negative than the measured ones.", "threshold_shift_of_all_cells_V": {"mean": -0.799, "standard_error": 0.088, "cells": 126, "mean_from_the_stack_with_no_layer": -0.53}, "r2SCAN": {"vacuum_step_hafnia_less_silica_eV": -1.458, "slab_gap_eV": 4.143, "highest_filled_state_shares": {"Si": 0.03, "O": 0.94, "Hf": 0.01, "Sm": 0.01, "Rb": 0.0}, "lowest_empty_state_shares": {"Si": 0.0, "O": 0.39, "Hf": 0.59, "Sm": 0.01, "Rb": 0.0}, "threshold_shift_V": 0.192, "largest_force_left_eV_per_angstrom": 0.185, "dopants": {"Rb": {"effective_coordination_number": 5.7, "oxygen_bond_angstrom": 3.042, "share_of_its_oxygens_on_Si": 0.67, "share_of_its_oxygens_on_Hf": 0.42}, "Sm": {"effective_coordination_number": 5.73, "oxygen_bond_angstrom": 2.351, "share_of_its_oxygens_on_Si": 0.31, "share_of_its_oxygens_on_Hf": 0.81}}, "Si_O_Si_bridges": 42, "oxygens_on_one_Si": 12, "O_O_bonds": 0}, "structure_from_the_learned_potentials": {"cell_angstrom": [10.5, 10.5, 29.0], "elements": "Si O Si O O O O O O Si O O Si O O O Si O O O Si O O O Si O O O O O Si O Si Si Si Si Si Si O O O O O Si Si O O O Si O O Si O Si Si O O Si O Si O O O O Si O O O O O Si O O O O Hf O O O O Hf O O Hf O Hf Hf O O O O O Hf O Hf O Hf O Hf Hf Hf O Hf O Hf O Hf O Hf O O Hf O O Hf O Hf O O O O O O Hf Hf Hf Hf O O O O Hf O O O O O O O O O Hf O O Sm Rb O O O Sm Sm Rb O Sm O Sm O O O O Sm O", "tags": "110101100111101110000000111110101111000111001001001010011001101110010001122221121222121211112112111212122211222112112211121112211222222211112212111111111111111111", "positions_angstrom": [[7.248, 4.674, 13.304], [6.905, 4.761, 17.054], [9.562, 9.841, 6.295], [10.076, 6.713, 11.356], [8.583, 8.67, 5.687], [0.458, 1.801, 11.895], [1.85, 4.442, 11.623], [3.155, 3.699, 7.85], [9.185, 4.072, 5.59], [3.328, 4.798, 11.167], [6.628, 3.897, 10.105], [9.851, 0.976, 9.667], [7.757, 8.635, 9.37], [2.905, 9.26, 7.582], [4.185, 0.187, 9.267], [4.326, 3.521, 11.294], [2.965, 9.606, 9.197], [1.441, 1.63, 7.285], [7.373, 2.01, 5.769], [2.531, 6.176, 7.3], [7.741, 3.559, 6.221], [5.068, 5.57, 7.579], [2.299, 7.861, 5.359], [6.284, 1.317, 8.041], [0.885, 0.296, 12.432], [1.246, 2.84, 9.558], [9.351, 8.969, 9.28], [8.522, 5.562, 9.434], [5.909, 1.502, 10.754], [8.574, 0.166, 7.311], [5.75, 0.596, 9.418], [7.752, 3.458, 7.876], [3.058, 8.909, 12.157], [8.058, 4.018, 9.372], [5.859, 3.052, 11.235], [6.183, 6.201, 16.743], [7.122, 0.737, 6.784], [2.515, 6.272, 5.682], [0.587, 4.054, 7.305], [2.482, 10.463, 12.228], [6.597, 3.269, 12.684], [3.448, 5.482, 9.692], [2.121, 0.061, 5.381], [1.067, 1.28, 5.716], [8.623, 6.331, 10.881], [4.037, 5.784, 5.205], [10.129, 0.573, 5.382], [1.423, 10.021, 9.433], [3.575, 5.255, 8.134], [0.416, 9.106, 6.806], [9.204, 3.288, 10.3], [7.108, 8.424, 6.386], [8.341, 4.358, 14.445], [5.492, 5.781, 6.019], [1.964, 9.177, 6.256], [6.733, 9.837, 9.714], [4.36, 8.559, 13.104], [1.657, 3.068, 8.022], [7.347, 8.009, 7.945], [10.469, 2.289, 10.388], [10.45, 9.77, 11.549], [6.373, 9.893, 6.226], [3.26, 8.636, 10.526], [3.842, 6.021, 12.096], [10.398, 9.986, 9.935], [0.985, 2.749, 5.007], [1.237, 5.369, 5.134], [6.045, 5.631, 13.837], [6.233, 7.219, 5.753], [6.572, 4.59, 5.693], [0.334, 4.105, 5.704], [7.638, 7.637, 10.639], [9.91, 8.931, 16.22], [2.289, 8.294, 22.172], [0.526, 3.361, 23.987], [4.038, 7.18, 22.459], [5.783, 5.774, 21.973], [9.837, 9.618, 18.707], [5.126, 9.894, 17.631], [7.542, 0.554, 23.924], [5.751, 0.33, 19.71], [4.034, 3.365, 23.986], [0.532, 0.552, 23.93], [4.031, 1.93, 22.461], [5.942, 1.814, 18.156], [0.538, 7.178, 22.466], [9.288, 5.823, 19.761], [7.529, 3.364, 23.983], [5.875, 6.996, 18.187], [0.707, 3.948, 16.644], [0.504, 7.021, 20.298], [10.465, 6.737, 14.684], [9.28, 4.513, 23.56], [1.942, 9.256, 18.956], [5.965, 5.896, 19.929], [2.276, 0.517, 21.976], [9.115, 0.548, 19.814], [4.028, 2.957, 16.492], [7.437, 3.314, 18.654], [2.28, 4.512, 23.561], [2.373, 0.414, 19.886], [5.781, 3.045, 22.165], [0.569, 8.269, 17.86], [4.03, 5.804, 23.927], [0.528, 1.927, 22.458], [4.044, 8.613, 23.987], [4.327, 6.608, 13.876], [5.379, 4.165, 19.134], [5.783, 4.514, 23.555], [7.537, 8.613, 23.985], [5.788, 8.297, 22.164], [0.784, 8.59, 14.808], [2.188, 1.697, 18.336], [9.281, 5.773, 21.98], [2.085, 5.781, 19.867], [2.632, 4.24, 18.671], [9.291, 9.766, 23.556], [9.291, 8.295, 22.172], [7.625, 4.574, 20.138], [0.509, 1.46, 20.291], [7.415, 9.861, 19.36], [0.542, 8.61, 23.993], [7.28, 0.007, 15.864], [4.012, 2.832, 18.458], [0.47, 3.109, 18.451], [7.533, 1.929, 22.454], [5.79, 9.762, 23.556], [7.627, 7.029, 20.351], [4.053, 1.726, 20.257], [5.785, 0.521, 21.973], [7.529, 5.806, 23.932], [7.537, 7.18, 22.46], [4.034, 0.554, 23.929], [2.279, 3.041, 22.175], [9.286, 0.52, 21.969], [2.274, 5.769, 21.977], [9.498, 6.93, 18.013], [2.026, 8.573, 16.292], [3.997, 6.706, 20.213], [1.871, 8.063, 12.961], [0.532, 5.802, 23.937], [2.289, 9.763, 23.561], [7.436, 1.799, 20.304], [9.28, 3.048, 22.167], [5.467, 0.891, 16.222], [7.512, 8.733, 13.283], [0.494, 10.464, 13.959], [7.357, 7.107, 16.056], [7.918, 5.485, 12.071], [7.908, 8.966, 17.302], [2.706, 4.905, 16.402], [9.431, 1.78, 15.211], [2.082, 6.68, 18.045], [3.849, 8.261, 18.292], [9.177, 4.378, 18.179], [9.156, 5.516, 16.139], [2.649, 5.718, 14.453], [4.158, 9.677, 20.036], [4.69, 6.296, 16.068], [0.456, 4.462, 19.955], [1.011, 6.004, 12.773], [9.184, 1.941, 18.327]]}, "structure_after_r2SCAN": {"cell_angstrom": [10.5, 10.5, 29.0], "elements": "Si O Si O O O O O O Si O O Si O O O Si O O O Si O O O Si O O O O O Si O Si Si Si Si Si Si O O O O O Si Si O O O Si O O Si O Si Si O O Si O Si O O O O Si O O O O O Si O O O O Hf O O O O Hf O O Hf O Hf Hf O O O O O Hf O Hf O Hf O Hf Hf Hf O Hf O Hf O Hf O Hf O O Hf O O Hf O Hf O O O O O O Hf Hf Hf Hf O O O O Hf O O O O O O O O O Hf O O Sm Rb O O O Sm Sm Rb O Sm O Sm O O O O Sm O", "tags": "110101100111101110000000111110101111000111001001001010011001101110010001122221121222121211112112111212122211222112112211121112211222222211112212111111111111111111", "positions_angstrom": [[7.201, 4.788, 13.317], [6.555, 5.426, 16.988], [9.562, 9.841, 6.295], [9.938, 6.856, 11.246], [8.583, 8.67, 5.687], [0.404, 2.022, 11.849], [1.926, 4.715, 11.682], [3.155, 3.699, 7.85], [9.185, 4.072, 5.59], [3.412, 4.923, 11.175], [6.567, 3.909, 10.077], [9.786, 1.12, 9.625], [7.683, 8.697, 9.362], [2.905, 9.26, 7.582], [4.108, 0.287, 9.256], [4.255, 3.513, 11.258], [2.885, 9.696, 9.166], [1.441, 1.63, 7.285], [7.373, 2.01, 5.769], [2.531, 6.176, 7.3], [7.741, 3.559, 6.221], [5.068, 5.57, 7.579], [2.299, 7.861, 5.359], [6.284, 1.317, 8.041], [0.844, 0.536, 12.379], [1.246, 2.92, 9.562], [9.263, 9.089, 9.326], [8.355, 5.668, 9.397], [5.886, 1.531, 10.78], [8.574, 0.166, 7.311], [5.683, 0.656, 9.408], [7.752, 3.458, 7.876], [2.912, 9.065, 12.102], [7.989, 4.102, 9.346], [5.806, 3.108, 11.237], [5.86, 6.872, 16.643], [7.122, 0.737, 6.784], [2.515, 6.272, 5.682], [0.587, 4.054, 7.305], [2.428, 10.656, 12.144], [6.533, 3.37, 12.693], [3.43, 5.529, 9.67], [2.121, 0.061, 5.381], [1.067, 1.28, 5.716], [8.474, 6.435, 10.847], [4.037, 5.784, 5.205], [10.129, 0.573, 5.382], [1.338, 10.134, 9.36], [3.575, 5.255, 8.134], [0.416, 9.106, 6.806], [9.181, 3.454, 10.268], [7.108, 8.424, 6.386], [8.382, 4.581, 14.399], [5.492, 5.781, 6.019], [1.964, 9.177, 6.256], [6.629, 9.873, 9.705], [4.244, 8.726, 12.984], [1.657, 3.068, 8.022], [7.347, 8.009, 7.945], [10.417, 2.432, 10.337], [10.394, 9.989, 11.536], [6.373, 9.893, 6.226], [3.126, 8.733, 10.491], [4.26, 6.059, 11.948], [10.327, 10.127, 9.914], [0.985, 2.749, 5.007], [1.237, 5.369, 5.134], [6.043, 5.689, 13.998], [6.233, 7.219, 5.753], [6.572, 4.59, 5.693], [0.334, 4.105, 5.704], [7.497, 7.737, 10.645], [9.692, 9.387, 16.041], [1.852, 9.183, 22.114], [0.089, 4.25, 23.929], [3.601, 8.069, 22.4], [5.346, 6.663, 21.915], [9.351, 10.494, 18.475], [4.981, 10.621, 17.501], [7.105, 1.443, 23.866], [5.358, 1.195, 19.668], [3.597, 4.254, 23.927], [0.095, 1.441, 23.871], [3.594, 2.818, 22.402], [5.512, 2.628, 18.113], [0.101, 8.066, 22.407], [8.847, 6.656, 19.757], [7.092, 4.252, 23.925], [5.567, 7.74, 18.05], [0.245, 4.556, 16.666], [0.071, 7.9, 20.242], [10.712, 6.989, 14.985], [8.843, 5.402, 23.502], [1.473, 10.113, 18.869], [5.527, 6.742, 19.866], [1.839, 1.406, 21.917], [8.676, 1.35, 19.739], [3.593, 3.796, 16.444], [7.012, 4.129, 18.642], [1.843, 5.401, 23.502], [1.969, 1.244, 19.827], [5.344, 3.934, 22.107], [0.103, 9.037, 17.846], [3.593, 6.693, 23.868], [0.091, 2.816, 22.4], [3.607, 9.502, 23.929], [4.381, 6.771, 13.746], [4.95, 5.018, 19.059], [5.346, 5.403, 23.496], [7.1, 9.502, 23.926], [5.351, 9.186, 22.105], [0.701, 8.99, 14.809], [1.787, 2.498, 18.282], [8.844, 6.662, 21.921], [1.65, 6.618, 19.823], [2.166, 5.046, 18.664], [8.854, 10.654, 23.498], [8.854, 9.184, 22.113], [7.163, 5.428, 20.108], [0.076, 2.322, 20.214], [7.004, 10.668, 19.439], [0.105, 9.499, 23.934], [7.021, 0.801, 15.73], [3.583, 3.684, 18.375], [0.062, 3.89, 18.54], [7.096, 2.818, 22.396], [5.354, 10.651, 23.497], [7.177, 7.889, 20.303], [3.629, 2.592, 20.216], [5.348, 1.409, 21.915], [7.092, 6.695, 23.874], [7.1, 8.069, 22.401], [3.597, 1.443, 23.87], [1.842, 3.93, 22.117], [8.849, 1.409, 21.91], [1.837, 6.658, 21.919], [9.012, 7.742, 18.025], [1.894, 9.266, 16.264], [3.569, 7.565, 20.125], [1.697, 8.287, 12.913], [0.095, 6.691, 23.879], [1.852, 10.652, 23.502], [7.015, 2.647, 20.26], [8.843, 3.936, 22.108], [5.156, 1.734, 16.06], [7.008, 9.837, 12.814], [0.49, 10.82, 13.92], [7.012, 7.747, 15.898], [7.811, 5.558, 12.028], [7.381, 9.664, 17.253], [2.14, 5.759, 16.27], [9.494, 2.113, 15.39], [1.564, 7.462, 18.0], [3.446, 9.083, 18.11], [8.796, 5.168, 18.255], [8.855, 6.068, 16.12], [2.697, 5.908, 14.153], [3.732, 10.566, 19.872], [4.392, 6.932, 15.943], [0.04, 5.316, 20.0], [0.765, 6.128, 12.816], [8.729, 2.748, 18.295]]}, "notes_on_the_results": {"known_limit": "Where our DFT code holds a lanthanide's 4f shell in the core, it uses pslibrary's PAW files with an added f projector. That projector was set by agreement with VASP, so a repeat in VASP isn't wholly independent. "}, "run_times": ["melt and quench of 2 cells with the learned potential PET-MAD, 64 runs (162 atoms): 2,104 to 6,999 s each on 4 vCPUs (AMD EPYC, Intel Xeon).", "r²SCAN relaxation in our DFT code, 127 runs (162 atoms): 196 to 1,359 s each on 16 vCPUs (AMD EPYC, Intel Xeon).", "HSE06 single point in our DFT code, 4 runs (162 atoms): 490 to 1,117 s each on 16 vCPUs (AMD EPYC, Intel Xeon)."]}